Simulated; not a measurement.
{"material": "amorphous SiO₂/largely crystalline HfO₂ with an oxide layer of 75% Ba and 25% Sr", "family": "dipole layers between amorphous silica and largely crystalline hafnia", "design": {"dopant": "Sr", "codopant": "Ba", "share": 75}, "added_cations_1e14_per_cm2": {"Ba": 5.44, "Sr": 1.81}, "method": "Learned potentials made this structure. NEP89 quenched the two films, and PET-MAD relaxed them, and then, with every mass set to 25 u, melted the middle of the stack at 5000 K, held it at 3200 K for 4.5 ps, cooled it to 1400 K in 9 ps and then to 100 K, and relaxed it. r²SCAN at 500 eV (PAW, Γ point, dipole correction) then relaxed it for up to 12 steps, towards 0.12 eV/Å. Atoms tagged 0 stayed where the potentials put them, and those tagged 2 moved as one body. The undoped stacks' and crystalline oxides' values were calculated beforehand in the DFT code, with the same PAW files. A threshold shift is the vacuum step of a blank, which is the same stack with a layer of HfO₂, less this stack's.", "check_against_measurements": "This method missed its check: for six elements, differences between mean shifts were 0.32 V off, where 0.25 was allowed and predicting no change gives 0.44. That supports a large change's direction, and not its size. The other quantities are unchecked. No measured shift was compared for Ba. Measured with Sr alone, in other stacks: the most negative of five caps of unknown dose (Kirsch et al., Applied Physics Letters, 2008), whose shifts were 0.25 to 0.6 V in size (Sivasubramani et al., VLSI Symposium 2007).", "limits": "There is no silicon channel, gate metal or fixed charge, and the layer was put at the interface by hand. The potentials have no explicit long-range electrostatics. PET-MAD's energies favour large dipoles more than r²SCAN's do, so it probably exaggerates differences between layers. The slab's free faces can set its gap. The melt's height is fixed by an assumed volume for each oxide, which the added thickness mostly repeats.", "note": "This is one small glass. Its step scatters from glass to glass by 0.6 to 1.2 V, depending on the layer, so only the mean of many is a prediction. A state's shares are as the DFT code divides it among the atoms, and another division would give other shares.", "zero_of_the_shifts": "The blank only adds HfO₂ to HfO₂, which should shift nothing, yet its vacuum step lies 0.26 ± 0.05 V from that of the stack with no layer, for an unknown cause. So the zero of these shifts is unsure by about that much, and those from the blank were mostly more negative than the measured ones.", "threshold_shift_of_all_cells_V": {"mean": -1.369, "standard_error": 0.078, "cells": 128, "mean_from_the_stack_with_no_layer": -1.104}, "r2SCAN": {"vacuum_step_hafnia_less_silica_eV": -0.516, "slab_gap_eV": 4.137, "highest_filled_state_shares": {"Si": 0.03, "O": 0.96, "Hf": 0.0, "Sr": 0.0, "Ba": 0.02}, "lowest_empty_state_shares": {"Si": 0.02, "O": 0.49, "Hf": 0.42, "Sr": 0.02, "Ba": 0.04}, "threshold_shift_V": -1.397, "largest_force_left_eV_per_angstrom": 0.062, "dopants": {"Ba": {"effective_coordination_number": 5.54, "oxygen_bond_angstrom": 2.706, "share_of_its_oxygens_on_Si": 0.93, "share_of_its_oxygens_on_Hf": 0.31}, "Sr": {"effective_coordination_number": 6.38, "oxygen_bond_angstrom": 2.516, "share_of_its_oxygens_on_Si": 0.54, "share_of_its_oxygens_on_Hf": 0.77}}, "Si_O_Si_bridges": 39, "oxygens_on_one_Si": 19, "O_O_bonds": 0}, "structure_from_the_learned_potentials": {"cell_angstrom": [10.5, 10.5, 30.0], "elements": "Si Si O O O O Si Si O Si Si Si O O Si O O O O O Si Si Si O Si Si O O Si Si O Si O O O O O Si Si O O O O O O O O O O O Si O Si O O O Si O O O Si O O O O O O O O Si Si O O O O O O O O Hf Hf O Hf Hf O O Hf O O Hf Hf O O O Hf O O O O O O O Hf O O Hf Hf Hf Hf O O Hf Hf O O O Hf Hf O O O O O O Hf O O Hf Hf O O O O Hf O O Hf O O O Hf O Hf O O Sr Ba O Sr Ba O O Ba O O Ba O Ba O Ba", "tags": "0101000101110111110101010110000011101111000110111011010110100001100110101222221122222221122112121212111111122221122122211121221212122111112211111111111111111111", "positions_angstrom": [[0.085, 1.847, 6.557], [1.031, 8.14, 9.558], [5.733, 1.923, 9.219], [3.645, 5.257, 11.769], [9.48, 2.924, 5.926], [9.494, 8.159, 6.497], [8.336, 3.964, 6.552], [2.22, 10.157, 11.668], [6.788, 7.422, 6.267], [3.54, 3.686, 11.692], [6.824, 1.106, 10.055], [0.786, 2.179, 12.732], [6.843, 3.628, 5.978], [1.711, 10.042, 15.813], [4.701, 5.12, 16.155], [4.866, 3.004, 12.448], [5.529, 8.804, 12.368], [1.782, 7.691, 14.537], [8.656, 5.58, 6.448], [9.537, 6.51, 17.01], [0.212, 9.227, 6.848], [9.084, 4.227, 11.623], [4.4, 2.756, 8.824], [9.863, 3.59, 10.253], [8.275, 7.118, 6.929], [8.731, 6.941, 10.048], [1.429, 8.905, 10.956], [4.267, 8.167, 5.485], [3.259, 9.254, 6.236], [3.869, 7.798, 8.604], [1.657, 8.867, 6.124], [5.261, 3.991, 6.239], [6.285, 10.073, 10.083], [8.187, 7.955, 11.14], [8.348, 0.638, 15.197], [4.216, 2.88, 5.614], [2.496, 9.798, 13.236], [6.477, 2.672, 12.608], [5.08, 9.326, 10.928], [3.582, 3.171, 10.146], [1.594, 2.156, 6.008], [10.28, 0.24, 6.361], [2.362, 7.375, 9.032], [4.722, 8.012, 9.973], [5.628, 4.988, 17.557], [8.092, 7.309, 8.549], [8.322, 1.467, 9.554], [2.163, 3.179, 12.5], [7.456, 3.838, 12.095], [3.715, 9.208, 7.806], [1.438, 9.248, 14.402], [10.396, 9.619, 14.101], [5.203, 6.975, 6.164], [9.636, 9.265, 17.007], [8.313, 3.641, 8.133], [6.791, 1.378, 11.683], [8.648, 7.933, 16.939], [0.012, 2.103, 8.158], [10.414, 7.038, 9.932], [4.516, 6.73, 7.604], [3.172, 1.799, 6.285], [5.078, 5.465, 5.539], [3.427, 1.845, 7.896], [9.688, 5.291, 12.662], [8.302, 5.45, 10.499], [3.462, 0.288, 5.728], [4.916, 3.97, 7.851], [9.827, 2.774, 12.481], [3.704, 10.279, 10.995], [9.313, 2.744, 9.027], [6.883, 1.331, 15.499], [0.502, 9.185, 8.466], [0.35, 0.62, 18.688], [4.446, 4.252, 22.702], [1.97, 2.496, 24.459], [4.779, 6.002, 24.513], [10.028, 2.494, 24.514], [1.97, 5.999, 24.46], [6.838, 2.353, 16.712], [9.523, 6.103, 19.118], [3.336, 9.498, 22.986], [7.219, 9.5, 24.458], [5.924, 7.748, 24.088], [0.672, 4.244, 24.089], [4.446, 0.75, 22.703], [1.918, 7.749, 22.501], [0.671, 7.745, 24.088], [3.918, 3.734, 15.929], [8.348, 0.704, 18.935], [0.674, 0.745, 24.089], [8.587, 9.497, 22.986], [3.761, 6.382, 16.722], [8.191, 7.867, 18.614], [9.698, 0.746, 22.701], [1.787, 0.831, 20.245], [7.169, 7.745, 22.501], [9.928, 2.3, 16.83], [1.97, 9.497, 24.459], [3.131, 6.107, 20.839], [7.22, 6.0, 24.461], [0.831, 1.7, 14.294], [3.073, 9.459, 20.894], [6.861, 7.797, 20.338], [5.699, 0.396, 18.758], [3.05, 2.433, 20.902], [1.739, 7.777, 20.427], [2.1, 4.186, 20.385], [3.335, 6.001, 22.987], [5.921, 0.748, 24.089], [4.778, 9.498, 24.513], [7.216, 2.497, 24.458], [4.367, 9.542, 19.314], [10.264, 0.607, 15.787], [10.029, 5.995, 24.511], [1.919, 4.248, 22.503], [3.229, 4.438, 18.815], [8.585, 2.495, 22.987], [8.586, 5.996, 22.986], [4.776, 2.501, 24.515], [0.706, 2.751, 19.908], [5.515, 7.916, 18.757], [8.61, 4.264, 18.804], [9.696, 4.244, 22.703], [8.426, 2.504, 20.831], [3.336, 2.5, 22.986], [7.168, 0.747, 22.502], [0.616, 9.596, 20.674], [5.921, 4.249, 24.09], [7.158, 4.173, 20.402], [7.166, 4.249, 22.503], [8.386, 6.155, 20.783], [1.919, 0.75, 22.502], [9.697, 7.747, 22.699], [9.676, 9.576, 19.244], [0.242, 7.805, 19.014], [2.978, 7.847, 18.832], [6.878, 0.79, 20.322], [0.676, 5.65, 20.064], [4.447, 7.75, 22.7], [10.028, 9.495, 24.513], [9.574, 2.301, 18.795], [5.92, 5.84, 20.213], [4.359, 6.13, 18.833], [5.779, 9.471, 20.819], [1.241, 0.946, 11.69], [1.514, 7.471, 16.892], [3.506, 1.681, 14.71], [5.966, 2.672, 20.137], [4.675, 2.504, 18.084], [8.168, 9.712, 12.857], [3.056, 0.524, 18.777], [5.615, 5.626, 14.905], [1.361, 6.279, 12.45], [8.318, 9.388, 20.798], [5.662, 0.298, 15.327], [7.976, 4.493, 15.795], [6.738, 2.374, 14.151], [6.1, 6.214, 11.939], [7.574, 7.901, 15.796], [5.138, 8.276, 15.262]]}, "structure_after_r2SCAN": {"cell_angstrom": [10.5, 10.5, 30.0], "elements": "Si Si O O O O Si Si O Si Si Si O O Si O O O O O Si Si Si O Si Si O O Si Si O Si O O O O O Si Si O O O O O O O O O O O Si O Si O O O Si O O O Si O O O O O O O O Si Si O O O O O O O O Hf Hf O Hf Hf O O Hf O O Hf Hf O O O Hf O O O O O O O Hf O O Hf Hf Hf Hf O O Hf Hf O O O Hf Hf O O O O O O Hf O O Hf Hf O O O O Hf O O Hf O O O Hf O Hf O O Sr Ba O Sr Ba O O Ba O O Ba O Ba O Ba", "tags": "0101000101110111110101010110000011101111000110111011010110100001100110101222221122222221122112121212111111122221122122211121221212122111112211111111111111111111", "positions_angstrom": [[0.085, 1.847, 6.557], [1.072, 8.184, 9.566], [5.733, 1.923, 9.219], [3.777, 5.362, 11.723], [9.48, 2.924, 5.926], [9.494, 8.159, 6.497], [8.336, 3.964, 6.552], [2.389, 10.265, 11.518], [6.788, 7.422, 6.267], [3.64, 3.796, 11.649], [6.838, 1.092, 10.003], [0.956, 2.25, 12.6], [6.843, 3.628, 5.978], [2.031, 10.108, 15.604], [5.212, 5.275, 15.872], [4.939, 3.069, 12.402], [5.657, 8.913, 12.295], [1.974, 7.78, 14.268], [8.656, 5.58, 6.448], [10.158, 6.668, 16.755], [0.212, 9.227, 6.848], [9.144, 4.22, 11.596], [4.4, 2.756, 8.824], [9.908, 3.617, 10.211], [8.275, 7.118, 6.929], [8.785, 6.983, 10.033], [1.517, 9.002, 10.91], [4.267, 8.167, 5.485], [3.259, 9.254, 6.236], [3.869, 7.798, 8.604], [1.657, 8.867, 6.124], [5.261, 3.991, 6.239], [6.39, 10.042, 9.941], [8.258, 8.013, 11.112], [8.628, 0.73, 15.071], [4.216, 2.88, 5.614], [2.746, 9.962, 13.069], [6.533, 2.676, 12.522], [5.188, 9.345, 10.835], [3.612, 3.238, 10.124], [1.594, 2.156, 6.008], [10.28, 0.24, 6.361], [2.362, 7.375, 9.032], [4.761, 8.008, 9.947], [6.183, 5.204, 17.243], [8.092, 7.309, 8.549], [8.347, 1.475, 9.556], [2.229, 3.351, 12.399], [7.53, 3.782, 11.933], [3.715, 9.208, 7.806], [1.694, 9.351, 14.192], [10.666, 9.769, 13.897], [5.203, 6.975, 6.164], [10.106, 9.421, 16.782], [8.313, 3.641, 8.133], [6.75, 1.342, 11.625], [9.207, 8.04, 16.707], [0.012, 2.103, 8.158], [10.462, 7.083, 9.952], [4.516, 6.73, 7.604], [3.172, 1.799, 6.285], [5.078, 5.465, 5.539], [3.427, 1.845, 7.896], [9.705, 5.215, 12.736], [8.42, 5.495, 10.519], [3.462, 0.288, 5.728], [4.916, 3.97, 7.851], [9.94, 2.729, 12.398], [3.843, 10.338, 10.788], [9.313, 2.744, 9.027], [7.212, 1.49, 15.444], [0.502, 9.185, 8.466], [0.942, 0.833, 18.385], [5.124, 4.47, 22.406], [2.647, 2.714, 24.163], [5.456, 6.219, 24.217], [10.706, 2.712, 24.218], [2.647, 6.217, 24.164], [7.37, 2.617, 16.546], [10.167, 6.286, 18.871], [4.013, 9.716, 22.69], [7.896, 9.718, 24.162], [6.601, 7.965, 23.792], [1.35, 4.462, 23.793], [5.124, 0.967, 22.406], [2.596, 7.967, 22.205], [1.349, 7.963, 23.792], [4.417, 3.895, 15.689], [8.962, 0.896, 18.661], [1.352, 0.962, 23.793], [9.264, 9.715, 22.69], [4.304, 6.572, 16.415], [8.791, 7.98, 18.37], [10.376, 0.964, 22.405], [2.426, 1.053, 19.93], [7.846, 7.963, 22.205], [10.374, 2.488, 16.558], [2.647, 9.715, 24.163], [3.807, 6.328, 20.535], [7.898, 6.218, 24.165], [1.114, 1.78, 14.139], [3.731, 9.687, 20.593], [7.486, 7.994, 20.066], [6.318, 0.649, 18.522], [3.702, 2.649, 20.583], [2.386, 7.995, 20.138], [2.728, 4.402, 20.099], [4.013, 6.219, 22.69], [6.599, 0.965, 23.793], [5.455, 9.716, 24.217], [7.894, 2.715, 24.162], [5.012, 9.763, 19.016], [10.571, 0.724, 15.623], [10.707, 6.213, 24.215], [2.596, 4.466, 22.207], [3.79, 4.691, 18.496], [9.263, 2.713, 22.691], [9.264, 6.214, 22.69], [5.453, 2.719, 24.218], [1.359, 2.977, 19.572], [6.14, 8.135, 18.449], [9.242, 4.478, 18.537], [10.374, 4.461, 22.406], [9.09, 2.718, 20.531], [4.013, 2.718, 22.69], [7.846, 0.965, 22.206], [1.271, 9.816, 20.375], [6.598, 4.467, 23.794], [7.803, 4.394, 20.124], [7.844, 4.467, 22.207], [9.029, 6.353, 20.52], [2.596, 0.968, 22.205], [10.374, 7.964, 22.403], [10.303, 9.775, 18.977], [0.863, 8.007, 18.746], [3.598, 8.064, 18.53], [7.515, 1.005, 20.055], [1.314, 5.888, 19.856], [5.125, 7.968, 22.404], [10.706, 9.713, 24.217], [10.167, 2.512, 18.539], [6.564, 6.047, 19.895], [4.969, 6.35, 18.548], [6.422, 9.672, 20.53], [1.437, 1.074, 11.51], [2.092, 7.613, 16.635], [3.735, 1.745, 14.72], [6.614, 2.893, 19.906], [5.255, 2.73, 17.876], [8.468, 9.912, 12.659], [3.658, 0.717, 18.446], [6.091, 5.759, 14.592], [1.425, 6.254, 12.359], [8.966, 9.579, 20.514], [5.939, 0.498, 15.526], [8.516, 4.686, 15.486], [6.881, 2.368, 14.032], [6.235, 6.271, 11.982], [8.124, 7.962, 15.574], [5.717, 8.463, 15.163]]}, "run_times": ["melt and quench of 2 cells with the learned potential PET-MAD, 64 runs (160 atoms): 3,698 to 8,943 s each on 4 vCPUs (AMD EPYC, Intel Xeon).", "r²SCAN relaxation, 128 runs (160 atoms): 133 to 767 s each on 16 vCPUs (AMD EPYC, Intel Xeon).", "HSE06 single point, 4 runs (160 atoms): 456 to 1,087 s each on 16 vCPUs (AMD EPYC, Intel Xeon)."]}